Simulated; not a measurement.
{"formula": "Cs2LiGdI6", "space_group": "Fm-3m", "property": "effective masses", "method": {"name": "r²SCAN+rVV10 without spin–orbit coupling or phonons, as the bare bands' conductivity masses, averaged over each edge's carriers at 300 K", "program": "The DFT code and BoltzTraP2 26.3.1"}, "notes": ["The distance to the next band is the least at one k-point, among the states within 0.1 eV of the edge.", "A density-of-states mass is that of one band with both spins which would hold as many carriers.", "Spin–orbit coupling on its heavy atoms can change the masses markedly.", "Spin–orbit coupling splits a degenerate valence top, and in our tests on nine cubic crystals made the holes' density-of-states mass 1.8 times lighter.", "The moments are held in their order, which a real crystal may have lost at 300 K. Another order, even of nearly the same energy, can halve or double a heavy mass.", "Values are capped at 50 mₑ. A heavier mass is only rough, and the interpolation's noise can make it far too light.", "The remaining notes are on the crystal's structure and ground state.", "The gap of a halide in r²SCAN+rVV10 is typically 25 to 35% too narrow, by our tests.", "With spin–orbit coupling a gap in r²SCAN+rVV10 is usually too narrow, so it needn't be nearer the real one than the gap without.", "r²SCAN+rVV10 can choose the wrong magnetic order, or give one to a crystal that really has none."], "caution": "Some of these results are doubtful; see the notes after them.", "values": {"electron_mass_mₑ": "over 50", "electron_density_of_states_mass_mₑ": 27, "effective_density_of_conduction_states_at_300_K_per_cm3": 3.5e+21, "conduction_bottom_at": "Γ", "distance_to_the_next_conduction_band_of_its_spin_eV": 0.04, "distance_to_the_conduction_bottom_of_the_other_spin_eV": 0.68, "hole_mass_mₑ": 1.2, "hole_density_of_states_mass_mₑ": 4.4, "effective_density_of_valence_states_at_300_K_per_cm3": 2.4e+20, "valence_top_at": "Γ", "distance_to_the_next_valence_band_of_its_spin_eV": 0.0, "distance_to_the_valence_top_of_the_other_spin_eV": 0.01}, "structure": {"cell": {"a": 11.901}, "sites": [["Cs", "8c", 0.25, 0.25, 0.25], ["Li", "4a", 0, 0, 0], ["Gd", "4b", 0.5, 0.5, 0.5], ["I", "24e", 0.2463, 0, 0]], "relaxed_in": "r²SCAN+rVV10", "starting_structure": "a calculated one from the Open Quantum Materials Database"}, "ground_state": {"method": "r²SCAN+rVV10", "program": "dft", "energy_above_hull_meV_per_atom": 1, "magnetic_order": "ferromagnetic", "kind_of_order_is_decided_in_this_method": false}, "notes_on_the_results": {"notes": ["Electrons, whose edge lies at Γ: 380 mₑ in all directions. Their density-of-states mass, that of one band with both spins which would hold as many carriers as all their valleys do, is 27.1 mₑ. At the edge's own wavevector, the next band of its spin lies 0.06 eV higher. Among the states within 0.1 eV of the edge, that vertical distance falls to about 0.04 eV. The other spin's edge lies about 0.68 eV higher.", "Three bands of one spin meet at the valence top, to within 5 meV.", "HSE06 puts the conduction bottom in the other spin, so the electrons' masses may differ from these.", "The conduction bottom is probably gadolinium's empty 4f level, as it chiefly was in 161 of the 162 similar crystals with such heavy electrons whose edges we analysed. The electrons' masses then depend strongly on where that level falls, and in one repeat a second code's was nearly three times as heavy.", "The remaining notes are on the crystal's structure and ground state.", "The magnetic order is undecided, since the lowest states are too close to rank with confidence. The spins lie 8.4 Å or more apart and hardly couple, so they would be paramagnetic at all but the lowest temperatures."], "on_the_method": {"known_error": "We have no test on magnets or on bands as narrow as its electrons', whose masses depend strongly on the functional, and whose real carriers often hop as small polarons."}}, "run_times": {"this_property": ["r²SCAN+rVV10 single point with band energies, 6 runs (10 atoms, 128 k-points, spin-polarised): from 6 s (bands at 10 k-points) to 93 s (bands at 320 k-points) on 16 vCPUs, summing to 4.2 min.", "r²SCAN+rVV10 single point with band energies (10 atoms, 128 k-points, bands at 1 k-point, spin-polarised): 22 s on 4 vCPUs (Intel Xeon).", "BoltzTraP2, band interpolation and Boltzmann transport (10 atoms, 19 bands, 253 irreducible k-points): 9 s on 4 vCPUs (AMD EPYC).", "Together these used 69 vCPU-minutes."]}}